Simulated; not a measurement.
{"formula": "Bi2P4O13", "space_group": "C2/c", "property": "surface energy and band edges", "of": {"face": "(0 0 1)", "termination": "BiO, with 2 O at 0.45 Å beneath it as cut"}, "method": {"name": "r²SCAN on a slab, with HSE06 for the band edges that are marked so", "program": "dft", "known_error": "In our tests on ten faces, ionisation energies were on average 0.4 eV off in HSE06 and 0.8 in r²SCAN, and up to 1.1 and 1.7 too low (MgO), and seven faces' affinities 0.3 and 0.4 eV off on average, and up to 0.9 and 1.2; the surface energy is untested."}, "notes": ["The band edges are the crystal's own, and leave out the face's states in the gap.", "The slab is bare and stoichiometric. A learned potential (PET-OMat) chose its cut and starting positions, from which r²SCAN relaxed it, with its middle held. A reconstruction may have been missed.", "The remaining notes are on the crystal's structure and ground state.", "With spin–orbit coupling a gap in r²SCAN is usually too narrow, so it needn't be nearer the real one than the gap without."], "values": {"surface_energy_J_per_m2": 0.33, "ionisation_energy_eV": 7.0, "electron_affinity_eV": 1.62, "ionisation_energy_hse06_eV": 7.72, "electron_affinity_hse06_eV": 1.39, "gap_at_face_eV": 5.03, "filled_surface_states_above_valence_top_eV": 0.19, "empty_surface_states_below_conduction_bottom_eV": 0.16, "tensile_surface_stress_averaged_over_directions_N_per_m": 0.2, "outer_atoms_move_out_from_slab_middle_A": {"O": -0.06, "Bi": -0.18}}, "structure": {"cell": {"a": 12.035, "b": 6.906, "c": 13.291, "beta": 106.4}, "sites": [["Bi", "8f", 0.1963, -0.0003, 0.0597], ["P", "8f", 0.0105, 0.3569, 0.3632], ["P", "8f", 0.2303, 0.4942, 0.1592], ["O", "4e", 0, 0.267, 0.25], ["O", "8f", 0.0018, 0.1941, 0.4343], ["O", "8f", 0.0966, 0.4994, 0.1569], ["O", "8f", 0.112, 0.4926, 0.3935], ["O", "8f", 0.1999, 0.0061, 0.7272], ["O", "8f", 0.2476, 0.1802, 0.9025], ["O", "8f", 0.249, 0.3276, 0.5988]], "relaxed_in": "r²SCAN", "starting_structure": "a measured one from the Crystallography Open Database", "slab": {"atoms": 76, "thickness_A": 25.5, "surface_cell": {"a": 6.91, "b": 6.94, "gamma": 119.8}}}, "ground_state": {"method": "r²SCAN", "program": "dft", "energy_above_hull_meV_per_atom": 0, "magnetic_order": "none"}, "notes_on_the_results": {"notes": ["The cut breaks 9.6 Bi–O (2.65 to 2.66 Å) bonds per nm², besides 4.8 Bi–O (2.80 Å) contacts, for the two new faces together.", "The values leave out spin–orbit coupling, which takes the crystal's gap from 5.37 to 4.37 eV, and can move both band edges.", "The remaining notes are on the crystal's structure and ground state.", "Without spin–orbit coupling, a wide gap in r²SCAN of an oxide of Bi is typically within about 10% of the measured edge of absorption."]}, "run_times": {"this_property": ["The learned potential PET-OMat, first guess at the structure, which DFT may not use (38 atoms): 14 s on 4 vCPUs (AMD EPYC).", "The learned potential PET-OMat, screening and relaxations of candidate slabs, 3 runs (at most 128 atoms): from 2.5 min (1 face) to 16 min (13 faces) on 16 vCPUs (AMD EPYC), summing to 23 min.", "r²SCAN relaxation in a fixed cell, 6 runs (cell with vacuum): from 20 s (38 atoms, 9 k-points, 9 steps) to 73 s (114 atoms, 6 k-points, 9 steps) on 16 vCPUs (AMD EPYC), summing to 5.2 min.", "r²SCAN single point, 10 runs: from 10 s (38 atoms, 30 k-points) to 34 s (114 atoms, 6 k-points, cell with vacuum) on 16 vCPUs (AMD EPYC), summing to 3.2 min.", "r²SCAN single point, 2 runs (38 atoms): 14 s (4 k-points, cell with vacuum) and 17 s (18 k-points) on 4 vCPUs (AMD EPYC).", "r²SCAN single point with band energies, 3 runs (cell with vacuum): from 50 s (76 atoms, 9 k-points, bands at 20 k-points) to 86 s (114 atoms, 6 k-points, bands at 17 k-points) on 16 vCPUs (AMD EPYC), summing to 3.5 min.", "r²SCAN single point with band energies (38 atoms, 15 k-points, bands at 1 k-point): 16 s on 4 vCPUs (AMD EPYC).", "HSE06 single point with band energies (38 atoms, 15 k-points, bands at 5 k-points): 53 s on 16 vCPUs (AMD EPYC).", "HSE06 single point, 3 runs (cell with vacuum): from 31 s (38 atoms, 4 k-points) to 45 s (76 atoms, 2 k-points) on 16 vCPUs (AMD EPYC), summing to 2.0 min.", "Together these used 10 vCPU-hours.", "These runs were for 3 cuts of its faces together."]}}